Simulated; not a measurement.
{"formula": "Nb2CAs", "space_group": "P6_3/mmc", "property": "the optical frequencies, with the atoms that move in each", "method": {"name": "lattice dynamics at Γ, starting from the crystal as relaxed in HSE06+D3", "program": "our DFT code", "run_in": "HSE06+D3", "as_run": ["Our DFT code calculated the vibrations at Γ from displacements in HSE06+D3, for the relaxed crystal. No second code here has checked a metal's vibrations in a hybrid."], "in_general": "The harmonic frequencies at the zone centre of the primitive cell are calculated in the ground state's own method and magnetic order, for a metal or an insulator. They leave out the longitudinal shift, anharmonicity and the rest of the zone, so they can't show that a crystal is stable. Against 15 or more crystals' measurements, r²SCAN's and HSE06's highest frequency was typically 2 or 3% off, more if soft. Our DFT code gives the force constants, or VASP the forces on displaced atoms, from which our own scripts take them. The scripts impose the crystal's symmetry and the acoustic sum rule, and find the modes."}, "notes": ["Our DFT code calculated the vibrations at Γ from displacements in HSE06+D3, for the relaxed crystal. No second code here has checked a metal's vibrations in a hybrid."], "structure": {"cell": {"a": 3.267, "c": 11.744}, "sites": [["Nb", "4f", "1/3", "2/3", 0.5949], ["C", "2a", 0, 0, 0], ["As", "2c", "1/3", "2/3", 0.25]], "relaxed_in": "HSE06+D3", "starting_structure": "a calculated one from the Materials Project"}, "values": {"lowest_optical_vibration_at_Γ_in_cm⁻¹": 127, "highest_vibration_at_Γ_without_the_longitudinal_shift_in_cm⁻¹": 665}, "notes_on_the_results": {"notes": ["Optical vibrations at Γ in cm⁻¹, each with the element that has the largest share of its kinetic energy: 127 (×2, 94% Nb), 145 (×2, 66% As), 171 (96% Nb), 205 (58% As), 217 (×2, 100% Nb), 224 (×2, 73% As), 259 (×2, 66% Nb), 286 (71% As), 302 (100% Nb), 319 (58% Nb), 584 (96% C), 586 (96% C), 657 (×2, 94% C), 665 (×2, 94% C).", "Each element's frequency in cm⁻¹, if one of its atoms moved in every primitive cell, all in step, with the other atoms held, as a root mean square over sites and directions: Nb 223, C 620 and As 214. That leaves out the forces between an atom and its own copies, the nearest 3.3 Å away, so an atom that moved alone could be far faster. The root mean square of all the frequencies at Γ, with the three acoustic ones as zero, is 364 cm⁻¹."]}, "run_times": {"this_calculation": ["Our DFT code, HSE06+D3 finite-difference Γ-point phonons with their ground state (8 atoms, 1,125 k-points): 20 min on 32 vCPUs (Intel Xeon).", "Our DFT code, r²SCAN+rVV10 single point with band energies (8 atoms, 576 k-points, bands at 184 k-points): 4 s on 16 vCPUs (AMD EPYC).", "Together these used 11 vCPU-hours."]}}